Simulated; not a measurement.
{"formula": "Pb4ZrTi3O12", "space_group": "I4mm", "property": "core-level binding energy in X-ray photoemission", "of": {"line": "Zr 3d5/2"}, "method": {"name": "HSE06 without the valence electrons' spin–orbit coupling, with a core electron taken out of one atom in a supercell of 80 atoms, and the valence electrons relaxed (ΔSCF)", "program": "dft", "known_error": "In our tests without moments, this calculation in HSE06 put 15 measured lines of elements past Ti too low by 0.4 to 2.8 eV, so only differences between one element's crystals should be set against measurements."}, "notes": ["The hole leaves the supercell charged. The DFT code adds 0.34 eV for its periodic images, with the electrons' permittivity of 5.7 to 6.0 that it gives in r²SCAN.", "Counted from the valence band's top, an energy tells as much of that top as of the atom's charge, and a spectrum that is counted from the Fermi level would lie higher.", "The energies are the calculation's own, with no measured line to set their scale. In the supercell, the DFT code's search for a lower state of the electrons was off. Satellites, vibrations and surfaces are left out.", "The remaining notes are on the crystal's structure and ground state.", "The gap in r²SCAN is typically 20 to 30% too narrow, by our tests."], "values": {"binding_energy_from_the_valence_band_top_eV": 178.52, "counted_from": "the valence band's top"}, "structure": {"cell": {"a": 7.869, "c": 8.669}, "sites": [["Pb", "8c", 0.241, 0.241, 0], ["Zr", "2a", 0, 0, 0.2853], ["Ti", "2a", 0, 0, 0.7703], ["Ti", "4b", 0, 0.5, 0.2744], ["O", "2a", 0, 0, 0.0594], ["O", "2a", 0, 0, 0.5675], ["O", "4b", 0, 0.5, 0.0734], ["O", "8d", 0.2482, 0, 0.8185], ["O", "8d", 0.2601, 0, 0.3261]], "relaxed_in": "r²SCAN", "starting_structure": "an ordered model of a disordered alloy, made by putting other elements into a structure from the Materials Project or the Crystallography Open Database and relaxing it with the learned potential PET-OMat"}, "ground_state": {"method": "r²SCAN", "program": "dft", "energy_above_hull_meV_per_atom": 17, "magnetic_order": "none"}, "notes_on_the_results": {"notes": ["The same calculation in plain r²SCAN gives 180.10 eV. Part of that difference is the core's own, and alike in all of the element's crystals."]}, "run_times": {"this_property": ["HSE06 single point (20 atoms, 36 k-points): 37 s on 16 vCPUs (AMD EPYC).", "r²SCAN DFPT permittivity and Born charges with their ground state (20 atoms, 4×4×4 k-mesh, further k-points of its own for the field's response): 15 s on 16 vCPUs (AMD EPYC).", "pydefect, image-charge correction: 1 s on 4 vCPUs (Intel Xeon).", "HSE06 ΔSCF core-level binding energy from a ground state and a spin-polarised core-hole run (80 atoms, 9 k-points): 17 min on 32 vCPUs (AMD EPYC).", "r²SCAN single point (20 atoms, 36 k-points): 14 s on 4 vCPUs (AMD EPYC).", "r²SCAN ΔSCF core-level binding energy from a ground state and a spin-polarised core-hole run (80 atoms, 9 k-points): 95 s on 16 vCPUs (AMD EPYC).", "Together these used 9.7 vCPU-hours."]}}